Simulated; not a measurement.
{"formula": "CeCoGeH", "space_group": "P4/nmm", "property": "Bader charges", "method": {"name": "r²SCAN, with Bader's analysis of the density", "program": "our DFT code", "known_error": "In our tests on over 100 crystals, our DFT code's and VASP's mean charges of an element differed by 0.01 e in the median, and by about 0.3 e at most, in perchlorates, where our DFT code's match a calculation with all the electrons."}, "notes": ["A Bader charge is not an oxidation state: in a salt it's usually smaller, and in an alloy it also counts how the atoms share the space.", "Our own script averages the atoms' charges, and gives any maximum of the density on a bond between two like atoms of a non-metal or metalloid to those atoms.", "Electrons between the atoms, as in an electride, count as an atom's unless the density has a maximum there.", "The remaining notes are on the crystal's structure and ground state.", "r²SCAN leaves the 4f electron of trivalent Ce at the Fermi level, which can make an insulator a metal. A partly filled 4f shell has several states in r²SCAN, and a calculation can end in one that is up to 0.1 eV per atom above the lowest.", "r²SCAN can give a metal moments that are too large, or that the real one lacks, and can choose the wrong order.", "r²SCAN puts the magnetic metals Cr, Fe and Co too low in energy beside many of their compounds, so this crystal's energy above the hull may be too high."], "caution": "The crystal's structure or ground state is in some doubt; see the notes after the results.", "values": {"mean_charges_e": {"Ce": 1.6, "Co": -0.22, "Ge": -0.71, "H": -0.67}, "mean_basin_volumes_Å3": {"Ce": 19.7, "Co": 13.6, "Ge": 20.1, "H": 8.0}}, "structure": {"origin_choice": 2, "cell": {"a": 4.034, "c": 7.552}, "sites": [["Ce", "2c", 0.25, 0.25, 0.3263], ["Co", "2a", 0.75, 0.25, 0], ["Ge", "2c", 0.25, 0.25, 0.8325], ["H", "2b", 0.75, 0.25, 0.5]], "relaxed_in": "r²SCAN", "starting_structure": "a measured one from the Crystallography Open Database"}, "ground_state": {"method": "r²SCAN", "program": "our DFT code", "energy_above_hull_meV_per_atom": 2, "magnetic_order": "ferrimagnetic", "kind_of_order_is_decided_in_this_method": false}, "notes_on_the_results": {"notes": ["The remaining notes are on the crystal's structure and ground state.", "The magnetic order is undecided, since the lowest states are too close to rank with confidence.", "In its magnetic order, a distortion shifts atoms by up to 0.01 Å, which is averaged out in the structure that is given."]}, "run_times": {"this_property": ["Our DFT code, r²SCAN single point with Bader charges (8 atoms, 784 k-points, spin-polarised): 1.8 min on 16 vCPUs (AMD EPYC)."]}}